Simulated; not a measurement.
{"formula": "RbAgPdCl6", "space_group": "P312", "property": "relaxed structure and formation energy", "method": {"name": "r²SCAN+rVV10", "program": "dft"}, "notes": ["A learned potential took the relaxation's first steps, and DFT finished it. No distortion of lower symmetry was looked for, except any that an order of spins or orbitals brings, so the crystal may be unstable against one.", "The hull is built from a list of measured and predicted phases of these elements, in the same method. Most of those were relaxed by a learned potential and then loosely by DFT, which in a few left the potential's cell as it was.", "In our tests the cohesive energies of 22 transition metals missed by 0.4 eV per atom on average, and a compound carries its elements' errors in proportion.", "The formation energy is relative to bcc Rb, fcc Ag, fcc Pd (ferromagnetic in r²SCAN+rVV10, unlike the real metal; the moments lower that metal by about 10 meV per Pd atom) and Cl₂ molecules.", "Our list of phases has no other structure of this formula, so none was compared.", "r²SCAN+rVV10 puts Cu's and Ag's filled d levels too high, so such a compound's gap is typically 1 to 2 eV too narrow, and can close."], "structure": {"cell": {"a": 6.697, "c": 6.797}, "sites": [["Rb", "1a", 0, 0, 0], ["Ag", "1d", "1/3", "2/3", 0.5], ["Pd", "1f", "2/3", "1/3", 0.5], ["Cl", "6l", 0.3907, 0.0418, 0.6985]], "relaxed_in": "r²SCAN+rVV10", "before_relaxation": {"source": "a calculated one from the Alexandria database", "space_group": "P312", "cell": {"a": 6.84, "c": 7.02}, "sites": [["Rb", "1a", 0, 0, 0], ["Ag", "1d", "1/3", "2/3", 0.5], ["Pd", "1f", "2/3", "1/3", 0.5], ["Cl", "6l", 0.394, 0.0428, 0.6933]]}}, "values": {"formation_energy_eV_per_atom": -0.995, "energy_above_hull_meV_per_atom": 90, "cohesive_energy_eV_per_atom": 2.81, "band_gap_eV": 0.74, "gap_is_direct": false, "least_direct_gap_eV": 0.79, "density_g_per_cm3": 3.22, "volume_Å3_per_atom": 29.33, "magnetic_order": "none", "dimensions_of_bonding": 3, "is_polar": false, "nearest_neighbours_Å": {"Pd–Cl": 2.33, "Ag–Cl": 2.7, "Rb–Cl": 3.22}, "neighbours": {"Rb": "6 Cl at 3.22 Å [RbCl₆ octahedron, angles 84 to 102°]", "Ag": "6 Cl at 2.70 Å [AgCl₆ octahedron, angles 73 to 97°]", "Pd": "6 Cl at 2.33 Å [PdCl₆ octahedron, angles 87 to 93°]", "Cl": "1 Pd at 2.33 Å, 1 Ag at 2.70 Å (Pd–Cl–Ag 100°) and 1 Rb at 3.22 Å"}, "shortest_distances_of_other_pairs_Å": {"Ag–Pd": 3.87}, "lowest_mixture_of_other_formulas": [{"formula": "Ag2PdCl6", "space_group": "Pnnm", "share_of_atoms": 0.5, "formation_energy_eV_per_atom": -0.67, "structure_is_from": "OQMD"}, {"formula": "Rb2PdCl6", "space_group": "Fm-3m", "share_of_atoms": 0.5, "formation_energy_eV_per_atom": -1.499, "structure_is_from": "the Materials Project"}], "energy_above_that_mixture_meV_per_atom": 90}, "notes_on_the_results": {"notes": ["Through its 6 Cl, Ag shares edges with 3 Pd. Through its 6 Cl, Pd shares edges with 3 Ag. That count leaves out Rb.", "No moments survive from a start with parallel spins.", "The band gap is indirect, from a point near k = (0, 0, 0.3) to a point near k = (0.66, −0.32, 0.21). The least direct gap lies at a point near k = (0.66, −0.32, 0.04). Here k is in the reciprocal axes of the conventional cell."], "on_the_method": {"known_error": "On compounds with a large volume per atom in our tests, it missed measured formation enthalpies by 0.06 eV per atom and volumes by 1.7% on average. Its competing phases and elements may have used any of our builds. Put on one zero, their energies agreed within 0.13 meV per atom in nine of ten, but about one magnetic run in fifty ended in another state."}}, "run_times": {"relaxation_and_ground_state": ["The learned potential PET-MAD, first guess at the structure, which DFT may not use (9 atoms): 11 s on 4 vCPUs (AMD EPYC).", "r²SCAN+rVV10 single point, 3 runs (9 atoms): from 18 s (4×4×4 k-mesh, spin-polarised) to 27 s (192 k-points) on 4 vCPUs (Intel Xeon), summing to 67 s.", "r²SCAN+rVV10 relaxation (9 atoms, 81 k-points, 6 steps): 7 s on 16 vCPUs (Intel Xeon).", "r²SCAN+rVV10 single point with band energies (9 atoms, 96 k-points, bands at 67 k-points): 13 s on 16 vCPUs (Intel Xeon).", "r²SCAN+rVV10 single point with band energies, 2 runs (9 atoms, 96 k-points): 30 s (bands at 48 k-points) and 30 s (bands at 42 k-points) on 4 vCPUs (Intel Xeon).", "Together these used 15 vCPU-minutes."]}}